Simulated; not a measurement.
{"formula": "NdMnGeH", "space_group": "P4/nmm", "property": "orbital make-up of the electronic states", "method": {"name": "r²SCAN, with Löwdin's projections of the states", "program": "our DFT code", "known_error": "In our tests on 61 crystals, our DFT code and VASP agreed within 0.05 eV on a centre and 1 point on a share nine times in ten, but another choice of orbitals often changes a share by 10 to 60% of itself, and typically moves a centre by 0.1 eV, or by 0.3 for an early metal's d and 0.7 for a metal's p."}, "notes": ["Our DFT code projects the states on free atoms' orbitals, made orthogonal by Löwdin's method, and our own script averages over energy, so counts and shares are approximate.", "A shell's centre is the mean energy of the middle 80% of its filled states, over all its element's atoms, and its marks are the means around their 10% and 90% points. Its count includes its share of the bonds, so a formally empty shell has one too.", "Energies are from the Fermi level, and states are counted down to −12 eV, or −17 for Nd 5d, Ge 4s and Ge 4p. A shell may have gaps between its marks, so its centre is a mean and needn't be a level. Weight in a distant band can pull a mark far out, and the centre too.", "Densities of states are of both spins, and are converged to about 5%, except beside narrow peaks and in dips. Those at the Fermi level are averaged over about 0.1 eV, so beside a steep edge they take in its tail.", "The rest of the states lies in shells that aren't named, such as most elements' outer s, or in no orbital, as between the atoms. Most metals' empty p shells aren't projected on, so their neighbours' counts and shares take in part of that weight.", "The d shell of Nd is wide enough to take in part of the neighbours' states, so its weight in the filled states and at the Fermi level can be too high.", "The remaining notes are on the crystal's structure and ground state.", "Nd is calculated as trivalent, with its 4f electrons held in the core, so their moment and levels are left out. Its PAW file is pslibrary's, regenerated with an added f projector that was set by agreement with VASP.", "r²SCAN can give a metal moments that are too large, or that the real one lacks, and can choose the wrong order."], "caution": "The crystal's structure or ground state is in some doubt; see the notes after the results.", "structure": {"origin_choice": 2, "cell": {"a": 4.101, "c": 7.944}, "sites": [["Nd", "2c", 0.25, 0.25, 0.3443], ["Mn", "2a", 0.75, 0.25, 0], ["Ge", "2c", 0.25, 0.25, 0.8065], ["H", "2b", 0.75, 0.25, 0.5]], "relaxed_in": "r²SCAN", "starting_structure": "a calculated one from the Open Quantum Materials Database"}, "values": {"filled_shells": {"Nd 5d": {"electrons_per_atom": 2.1, "centre_eV": -3.34, "lower_mark_eV": -6.8, "upper_mark_eV": -1.1}, "Mn 3d": {"electrons_per_atom": 5.5, "centre_eV": -3.47, "lower_mark_eV": -4.5, "upper_mark_eV": -1.5}, "Ge 4s": {"electrons_per_atom": 1.4, "centre_eV": -9.07, "lower_mark_eV": -9.9, "upper_mark_eV": -5.8}, "Ge 4p": {"electrons_per_atom": 3.4, "centre_eV": -2.77, "lower_mark_eV": -5.0, "upper_mark_eV": -1.1}, "H 1s": {"electrons_per_atom": 1.1, "centre_eV": -4.91, "lower_mark_eV": -5.9, "upper_mark_eV": -3.1}}, "states_at_the_fermi_level_per_eV_per_atom": 0.028, "mean_states_per_eV_per_atom_in_ranges_from_the_fermi_level": {"−1.5 to 0 eV": 0.27, "−0.3 to 0 eV": 0.062, "0 to 0.3 eV": 0.21, "0 to 1.5 eV": 0.66}, "shares_at_the_fermi_level_percent": {"Mn 3d": 48, "Nd 5d": 29, "Ge 4p": 10, "H 1s": 2, "Ge 4s": 1, "the rest": 10}, "states_at_the_fermi_level_per_eV_per_atom_of_its_element": {"Nd 5d": 0.032, "Mn 3d": 0.054, "Ge 4s": 0.001, "Ge 4p": 0.011, "H 1s": 0.002}}, "ground_state": {"method": "r²SCAN", "program": "our DFT code", "energy_above_hull_meV_per_atom": 0, "magnetic_order_without_4f_moments": "antiferromagnetic"}, "notes_on_the_results": {"notes": ["Within 1.5 eV of the Fermi level the density of states, per eV and atom and averaged over about 0.1 eV, is highest (1.19) at +1.40 eV. Within 1.5 eV of the Fermi level it is lowest (0.023) at −0.05 eV.", "The remaining notes are on the crystal's structure and ground state.", "The ground state's bands, in r²SCAN, touch or overlap only slightly, and that functional can close a real gap."]}, "run_times": {"this_property": ["Our DFT code, r²SCAN single point with density of states (8 atoms, 196 k-points, 2,304-point k-mesh for the density of states, spin-polarised): 31 s on 16 vCPUs (AMD EPYC)."]}}